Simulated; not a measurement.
{"formula": "Na2Ni2NpSe4", "space_group": "P-1", "property": "refractive index and optical absorption", "method": {"name": "r²SCAN by independent particles, moved to HSE06's gap, without excitons, local fields, phonons or spin–orbit coupling", "program": "dft", "known_error": "We have no test on magnets, and in our tests on 54 other crystals with direct gaps over 1.2 eV, it missed the refractive index measured below the gap by 3% on average."}, "notes": ["Spin–orbit coupling, which is left out, splits a partly filled f shell, and may change the gap and this spectrum markedly.", "HSE06 can open a false gap in a magnetic chalcogenide, pnictide or intermetallic compound of V, Cr, Fe, Co or Ni that is really a metal, or make a real gap far too wide: in one of our tests three times the measured one.", "The onsets share the error of HSE06's gap. We have no test on such magnets, and in our tests on four magnetic dioxides of actinides HSE06 missed the measured gap by 0.3 eV on average.", "The remaining notes are on the crystal's structure and ground state.", "A partly filled 5f shell has several states in r²SCAN, and a calculation can end in one that is up to 0.1 eV per atom above the lowest, with another gap and another ranking of the magnetic orders. An order of the 5f electrons can distort a crystal far more here than it really does: in our tests it strained a cubic one by 3.5%.", "The ground state's moments on neptunium are the spins alone, without the orbital moments that spin–orbit coupling brings. The real moments on neptunium, and their order, may be quite different, or they may vanish.", "r²SCAN puts the filled 5f levels of neptunium too high and the empty ones too low, so the real gap may be much wider than r²SCAN's.", "r²SCAN can choose the wrong magnetic order, or give one to a crystal that really has none."], "caution": "Some of these results are doubtful; see the notes after them.", "values": {"refractive_index_at_long_wavelengths": 2.93, "electronic_permittivity": 8.59, "refractive_index_at_589_nm": 2.37, "refractive_index_at_589_nm_by_polarisation": {"at 11° from b": 2.59, "at 26° from a": 2.25, "nearly perpendicular to the ab plane": 2.71}, "birefringence_at_long_wavelengths": 0.776, "birefringence_at_589_nm": 0.46, "abbe_number": null, "onset_of_direct_absorption_at_1_per_μm_eV": 1.54, "onset_above_band_gap_eV": 0.24, "onset_of_direct_absorption_at_10_per_μm_eV": 1.77, "direct_absorption_at_589_nm_per_μm": 33, "efficiency_of_an_ideal_solar_cell_0.5_μm_thick_by_direct_absorption_percent": 25.3}, "structure": {"cell": {"a": 3.934, "b": 7.517, "c": 7.554, "alpha": 111.73, "beta": 91.2, "gamma": 104.9}, "sites": [["Na", "2i", 0.127, 0.2583, 0.5671], ["Ni", "2i", 0.3364, 0.6169, 0.0027], ["Np", "1a", 0, 0, 0], ["Se", "2i", 0.2014, 0.4203, 0.2015], ["Se", "2i", 0.4886, 0.9586, 0.2521]], "relaxed_in": "r²SCAN", "starting_structure": "a calculated one from the Alexandria database"}, "ground_state": {"method": "r²SCAN", "program": "dft", "energy_above_hull_meV_per_atom": 59, "magnetic_order": "antiferromagnetic"}, "notes_on_the_results": {"notes": ["Every transition is moved up by 1.00 eV, which makes the least direct gap 1.53 eV, as in HSE06. The band gap in HSE06 is 1.30 eV, and without phonons nothing is absorbed between the two.", "The transition across r²SCAN's least direct gap is weak: its Kane energy 2|p|²/m is 0.02 eV, as a mean over polarisations. No transition at that point up to 3.0 eV higher has a mean Kane energy of 1 eV.", "Some polarisation reaches 1 per μm at 1.53 eV, and at 1.68 eV all of them do, a spread of 0.16 eV. The first polarisation lies at 18° from b and the last at 33° from c, 81° apart.", "Up to 9 eV, the mean ε₂, smoothed by 0.1 eV, has peaks of 12 at 2.0 eV and 6.0 at 5.1 eV.", "Light of 589 nm lies above the direct gap, so the index there is the real part of a complex one, which we haven't tested and which can change fast with the wavelength. The mean index doesn't rise from 656 nm to 486, where it is 4.04 and 2.45, so it has no Abbe number.", "Sunlight (AM1.5G) offers 35.8 mA/cm² above the band gap of 1.30 eV, of which a film 500 nm thick on a mirror, with no reflection at its front, absorbs 27.6 by direct transitions. With only the radiative loss of a perfect absorber with that gap, a film's efficiency would be 25.3%. That is as uncertain as the absorption near the edge.", "The shift exceeds the gap that it corrects, so the strength of the absorption near the edge is uncertain. Where that absorption is strong, the index is uncertain too, even at long wavelengths. In a magnet one shift for all transitions is crude, and those within an ion's own shell, which colour many such crystals, are missing. With Np, spin–orbit coupling could lower the edge by anything from almost nothing to about 1.2 eV, and no value from this spectrum is corrected for that. If p, d or f levels of Np form a band edge, spin–orbit coupling mixes them, which can brighten a weak or forbidden transition, though not one that parity forbids, and can shrink the spread between polarisations. r²SCAN misplaces the f levels of Np, so the transitions from or to them are unreliable.", "The remaining notes are on the crystal's structure and ground state.", "The crystal's relaxation began in space group C2/m with 9 atoms in the primitive cell, and didn't keep that symmetry.", "Against the structure on which the magnetic orders were first compared, the lowest one's relaxation strains the crystal by up to 2.2% and shifts atoms by up to 0.12 Å.", "The ground state's band edges weren't searched for again with spin–orbit coupling, so its gap with that may be too wide."]}, "run_times": {"this_property": ["HSE06 single point with band energies (18 atoms, 3×3×3 k-mesh, bands at 9 k-points, spin-polarised): 72 min on 16 vCPUs (Intel Xeon).", "PBEsol+U single point, 2 runs (18 atoms, 8 k-points, spin-polarised): 37 s to 5.8 min each on 4 vCPUs (Intel Xeon).", "PBEsol+U search for the lowest filling of the orbitals (18 atoms, 8 k-points, spin-polarised, light settings): 5.4 min on 4 vCPUs (Intel Xeon).", "HSE06 single point with band energies, with its SCF unconverged, 2 runs (18 atoms, 3×3×3 k-mesh, bands at 9 k-points, spin-polarised): 6.5 to 9.0 min each on 16 vCPUs.", "r²SCAN single point with independent-particle optics, 2 runs (18 atoms, 320 k-points, spin-polarised): 11 min (1 k-point for the optics, 71 empty bands) and 77 min (119 empty bands, k·p interpolation between the k-points) on 16 vCPUs (Intel Xeon).", "Together these used 47 vCPU-hours."]}}